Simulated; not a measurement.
{"subject": "Diffusion of one Ti adatom on Cu(110)", "series": ["Adatoms on Cu(110), in which the adatom changes", "Ti adatoms on metals' fcc (110) faces, in which the substrate's metal changes"], "substrate": "The cell has Cu₈₄ and one adatom, in 10.07 × 10.68 Å at 90°, and is 23.1 Å high. It was cut from the fcc crystal (a = 3.561 Å in r²SCAN+rVV10), with close-packed rows along x, and its lowest 36 atoms are held. The clean slab was relaxed in each semilocal method, also from one random shake, which found nothing lower by over 0.02 eV. No other reconstruction was tried, whatever the real face does.", "method": {"r²SCAN+rVV10": "Plane-wave PAW in the DFT code, with a cutoff of 450 eV (the middle of a smooth one), 3 × 3 k-points centred on Γ, Gaussian smearing of 0.15 eV extrapolated to zero, and a dipole correction. Spin is collinear, with a free moment. Each site and saddle is converged to 0.03 eV/Å on DFT's own forces, and each saddle's DFT curvature along its path is negative or nearly zero, unless a doubt says otherwise. Forces had an SCF tolerance of 1e-6 eV an atom, which is looser than the default. Each energy had the default, and the program's search for lower electronic states.", "PBEsol": "Converged in the same way at its own lattice constant (+0.1%), with a cutoff of 420 eV. r²SCAN+rVV10's points didn't give its barriers, so it had a search of its own, from those paths.", "RPBE": "Converged in the same way at its own lattice constant (+3.2%), with a cutoff of 420 eV. r²SCAN+rVV10's points didn't give its barriers, so it had a search of its own, from those paths.", "search": "The learned potential PET-MAD-S v1.6.0 and then PET-OMat-S v1.0.0, corrected to this case's 22 r²SCAN+rVV10 points, proposed the structures. From 7 unlike places it found 1 site and traced 2 paths between sites, and 2 exchanges with one surface atom, of which DFT followed the lowest if it came within about 0.6 eV of the hops. Every energy here is DFT's, but which sites a saddle joins, and the stability of each point in other directions, rest on that corrected potential.", "left_out": "The energies have no zero-point or thermal part, and no spin–orbit coupling. The cell is neutral, and the surface has no defects but those named."}, "known_errors": ["Against 87 measured barriers on flat faces, mostly of metals, r²SCAN+rVV10's median error is 26% (0.08 eV), more often too high than too low, which misses our mark of 20%. Between cases that share an adatom or a substrate and differ by over 0.1 eV, it has the right order in 169 of 186 pairs, with a mean error of 47% of the mean difference. The measurements have errors too, and those of different laboratories sometimes differ severalfold. On the 67 that all three have, the median errors are 25% in r²SCAN+rVV10, 26% in PBEsol and 19% in RPBE.", "Against 26 measured adsorption energies of metal atoms, nearly all on metals, r²SCAN+rVV10's median error is 26% (0.53 eV; always guessing the measured median gives 15%), and it binds too strongly in 21. That misses our mark of 10%.", "A harder search from other starts, begun on another potential, was made for 24 random cases of this sort. It changed none of 31 barriers by over 0.03 eV, and 2 more had a value in only one of the searches. Rearranged structures are only met by chance, and it met one over 0.1 eV below the usual search's lowest in 1 of those cases. In one its lowest site was 1.6 eV (20%) higher.", "In 15 random cases on flat metals, two more layers with a finer k-mesh and more vacuum changed barriers by a mean of 0.01 eV (2% of their mean size) and at most 0.03 eV, and adsorption energies by a mean of 0.04 eV (1% or less of their mean size) and at most 0.14 eV. In 1 case the larger cell gave no barrier. In one more the two cells' lowest sites were unlike structures, 2.8 eV apart.", "In 11 random cases on flat metals, a wider cell changed barriers by a mean of 0.01 eV (3% of their mean size) and at most 0.07 eV, and adsorption energies by a mean of 0.04 eV (1% of their mean size) and at most 0.11 eV. In one more the two cells' lowest sites were unlike structures, 1.1 eV apart."], "meanings": "An adsorption energy is from the clean slab and the free atom, and is negative where the atom binds. A barrier for hopping is the highest saddle on the lowest route that was found from the adatom's lowest site to a copy of it, less that site's energy. A structure counts as rearranged, and not as a site, if an atom of the slab has left its place, or if the adatom lies over 2 Å below where it would touch the slab from above (by covalent radii). In an exchange the adatom takes a surface atom's place, and that atom becomes the adatom. Its barrier also counts from the lowest site.", "doubts": ["Some of these results are doubtful; see the notes after them."], "energies_eV": {"barrier for hopping, in the easiest direction": {"r²SCAN+rVV10": 0.221, "PBEsol": 0.138, "RPBE": 0.17}, "barrier for hopping, in any other direction": {"r²SCAN+rVV10": 1.499, "PBEsol": 1.715, "RPBE": 1.468}, "barrier for exchange with a surface atom": {"r²SCAN+rVV10": 0.294, "PBEsol": 0.17, "RPBE": 0.183}, "adsorption energy": {"r²SCAN+rVV10": -3.981, "PBEsol": -4.639, "RPBE": -3.586}, "adsorption energy in the rearranged structure": {"r²SCAN+rVV10": -4.216}}, "agreement_between_methods": ["The barrier for hopping spans 0.083 eV among these 3 methods, or 47% of their mean size.", "The adsorption energy spans 1.053 eV among these 3 methods, or 26% of their mean size.", "Of the easiest hop and exchange, the easiest hop is lower in r²SCAN+rVV10 and PBEsol, while the two lie within 0.02 eV in RPBE.", "They agree on the sign of each energy that more than one of them gives."], "rates_per_second": {"about": "At 25, 100, 250 and 400 °C, for crossing one copy of that saddle from the site that its barrier counts from, by transition-state theory with no tunnelling or recrossing. Every method takes r²SCAN+rVV10's prefactors, which treat the adatom alone, on a held slab, as a quantum harmonic oscillator. The prefactors haven't been checked against measurements, and an error of 0.1 eV in a barrier changes a rate 49-fold at 25 °C and 5.6-fold at 400 °C.", "hopping, in the easiest direction": {"prefactor": "2.7e12, 2.7e12, 2.7e12, 2.7e12 (from vibrations of 3.0, 5.1 and 5.9 THz at the site, and 5.7 and 5.8 THz across the saddle)", "note": "The barrier is under 3 kT from 400 °C in PBEsol and RPBE. The motion is then no longer by separate hops, and the rate is only a scale.", "r²SCAN+rVV10": "4.9e8, 2.8e9, 2.0e10, 5.9e10", "PBEsol": "1.2e10, 3.7e10, 1.3e11, 2.5e11", "RPBE": "3.6e9, 1.4e10, 6.2e10, 1.4e11", "fastest_over_slowest": "25, 13, 6.3, 4.2"}, "hopping, in any other direction": {"prefactor": "5.1e12, 5.1e12, 5.0e12, 5.0e12 (from vibrations of 3.0, 5.1 and 5.9 THz at the site, and 3.2 and 5.6 THz across the saddle)", "r²SCAN+rVV10": "2.4e-13, 2.9e-8, 1.8e-2, 3.0e1", "PBEsol": "5.2e-17, 3.5e-11, 1.5e-4, 7.2e-1", "RPBE": "7.9e-13, 7.5e-8, 3.6e-2, 5.1e1", "fastest_over_slowest": "1.5e4, 2.2e3, 2.4e2, 71"}, "exchange with a surface atom": {"prefactor": "2.7e12, 2.7e12, 2.7e12, 2.7e12 (assumed to be that for hopping in the easiest direction, so these rates may be tenfold off or more)", "note": "The barrier is under 3 kT from 400 °C in PBEsol. The motion is then no longer by separate hops, and the rate is only a scale.", "r²SCAN+rVV10": "2.9e7, 2.9e8, 3.9e9, 1.7e10", "PBEsol": "3.6e9, 1.4e10, 6.2e10, 1.4e11", "RPBE": "2.2e9, 9.1e9, 4.6e10, 1.1e11", "fastest_over_slowest": "1.2e2, 47, 16, 8.5"}}, "routes_in_r²SCAN+rVV10": {"barrier for hopping, in the easiest direction": "The route runs along the close-packed rows. On the corrected potential the route has 1 move, of 2.5 Å, and advances by (2.5, 0.0) Å.", "barrier for hopping, in any other direction": "The route runs across the close-packed rows. On the corrected potential the route has 1 move, of 3.6 Å, and advances by (0.0, 3.6) Å.", "barrier for exchange with a surface atom": "On the corrected potential the Cu atom that is pushed out ends 4.6 Å from where the adatom was, across the close-packed rows."}, "sites_and_saddles_in_r²SCAN+rVV10": {"lowest site": {"place": "a hollow of the trough", "nearest_neighbours_A": "1 Cu at 2.49, 4 Cu at 2.58", "height_over_the_clean_slab's_outermost_atom_A": 1.28, "most_displaced_atom_of_the_slab": "Cu, by 0.08 Å", "adatom's_Bader_charge_e": 1.06, "adatom's_Hirshfeld_moment_muB": 1.65, "cell's_moment_muB": 2.01, "change_in_the_work_function_eV": -0.6, "atoms_around_the_adatom_A": "Ti 0.00 0.00 0.00; Cu 0.00 0.00 -2.49; Cu -1.25 -1.86 -1.27; Cu -1.26 1.86 -1.27; Cu 1.26 -1.86 -1.27; Cu 1.26 1.86 -1.27; Cu -2.50 0.00 -2.35; Cu 2.50 0.00 -2.35"}, "saddle of the hop in the easiest direction": {"energy_over_the_lowest_site_eV": 0.221, "place": "a long bridge, in the trough", "nearest_neighbours_A": "2 Cu at 2.40, 2 Cu at 2.63", "height_over_the_clean_slab's_outermost_atom_A": 1.22, "most_displaced_atom_of_the_slab": "Cu, by 0.27 Å", "adatom's_Bader_charge_e": 1.05, "adatom's_Hirshfeld_moment_muB": 1.67, "cell's_moment_muB": 2.05, "change_in_the_work_function_eV": -0.53, "adatom's_rough_share_of_the_motion_along_the_path": 0.9, "atoms_around_the_adatom_A": "Ti 0.00 0.00 0.00; Cu 0.00 -2.05 -1.25; Cu 0.00 2.05 -1.25; Cu 1.24 0.00 -2.32; Cu -1.24 0.00 -2.32; Cu 2.47 -1.78 -1.18; Cu 2.47 1.78 -1.18; Cu -2.46 -1.79 -1.18; Cu -2.46 1.79 -1.18; Cu 0.00 -1.79 -3.67; Cu 0.00 1.79 -3.67"}, "saddle of the hop in another direction": {"energy_over_the_lowest_site_eV": 1.499, "place": "a short bridge, on a row", "nearest_neighbours_A": "2 Cu at 2.40", "height_over_the_clean_slab's_outermost_atom_A": 1.92, "most_displaced_atom_of_the_slab": "Cu, by 0.11 Å", "adatom's_Bader_charge_e": 0.79, "adatom's_Hirshfeld_moment_muB": 2.23, "cell's_moment_muB": 2.62, "change_in_the_work_function_eV": -0.8, "adatom's_rough_share_of_the_motion_along_the_path": 0.95, "atoms_around_the_adatom_A": "Ti 0.00 0.00 0.00; Cu -1.34 0.01 -1.99; Cu 1.35 0.01 -1.99; Cu 0.01 -1.76 -3.03; Cu 0.01 1.78 -3.03; Cu -1.25 -3.55 -1.91; Cu 1.27 -3.55 -1.91; Cu -1.25 3.56 -1.91; Cu 1.27 3.56 -1.91; Cu -3.78 0.01 -1.91; Cu 3.79 0.01 -1.91"}, "saddle of the exchange": {"energy_over_the_lowest_site_eV": 0.294, "nearest_neighbours_A": "1 Cu at 2.46, 2 Cu at 2.50, 1 Cu at 2.62, 1 Cu at 2.70, 1 Cu at 2.77", "height_over_the_clean_slab's_outermost_atom_A": 0.76, "most_displaced_atom_of_the_slab": "Cu, by 1.60 Å, with its neighbours 1 Cu at 2.32, 1 Cu at 2.43, 1 Cu at 2.46, 1 Ti at 2.50, 1 Cu at 2.57 Å", "adatom's_Bader_charge_e": 1.14, "adatom's_Hirshfeld_moment_muB": 1.45, "cell's_moment_muB": 1.84, "change_in_the_work_function_eV": -0.26, "adatom's_rough_share_of_the_motion_along_the_path": 0.28, "atoms_around_the_adatom_A": "Ti 0.00 0.00 0.00; Cu 1.23 0.71 -2.00; Cu -0.36 -2.47 0.02; Cu -1.36 0.71 -1.97; Cu -0.07 2.50 -0.77; Cu 2.36 -1.09 -0.73; Cu -2.42 -1.14 -0.72; Cu -0.08 -1.09 -3.13; Cu 2.43 2.42 -0.75; Cu -2.57 2.44 -0.75; Cu 1.17 -2.89 -1.87; Cu -1.36 -2.94 -2.02; Cu -0.07 2.48 -3.23; Cu 2.44 -1.12 -3.19"}, "end of the exchange": {"nearest_neighbours_A": "1 Cu at 2.58, 4 Cu at 2.59, 1 Cu at 2.60, 1 Cu at 2.62, 1 Cu at 2.64", "height_over_the_clean_slab's_outermost_atom_A": 0.24, "most_displaced_atom_of_the_slab": "Cu, by 2.68 Å, with its neighbours 2 Cu at 2.38, 1 Cu at 2.40, 1 Cu at 2.55, 1 Ti at 2.58 Å", "place": "in the place of the atom that it pushed out", "adatom's_Bader_charge_e": 1.27, "adatom's_Hirshfeld_moment_muB": 1.1, "cell's_moment_muB": 1.37, "change_in_the_work_function_eV": -0.17, "atoms_around_the_adatom_A": "Ti 0.00 0.00 0.00; Cu -1.60 -1.81 0.91; Cu 1.28 -1.78 -1.37; Cu -1.27 1.78 -1.39; Cu 1.28 1.78 -1.39; Cu -2.58 0.07 -0.21; Cu 2.58 0.00 -0.27; Cu -1.27 -1.78 -1.44; Cu 0.01 0.00 -2.64; Cu -0.04 -3.50 -0.18; Cu 0.00 3.52 -0.23; Cu -2.52 0.01 -2.67; Cu 2.53 -0.01 -2.69"}}, "in_the_other_searches": {"PBEsol": {"lowest site": {"place": "a hollow of the trough", "nearest_neighbours_A": "1 Cu at 2.44, 4 Cu at 2.53", "size_of_the_adatom's_moment_muB": 1.29}, "saddle of the easiest hop": {"place": "a long bridge, in the trough", "nearest_neighbours_A": "2 Cu at 2.35, 2 Cu at 2.55", "size_of_the_adatom's_moment_muB": 1.0}}, "RPBE": {"lowest site": {"place": "a hollow of the trough", "nearest_neighbours_A": "1 Cu at 2.52, 4 Cu at 2.61", "size_of_the_adatom's_moment_muB": 1.55}, "saddle of the easiest hop": {"place": "a long bridge, in the trough", "nearest_neighbours_A": "1 Cu at 2.43, 1 Cu at 2.44, 2 Cu at 2.65", "size_of_the_adatom's_moment_muB": 1.42}}}, "clean_surface": {"work_function_eV": {"r²SCAN+rVV10": 4.44, "PBEsol": 4.48, "RPBE": 4.18}, "top_layer's_d_band_centre_from_the_Fermi_level_eV": {"r²SCAN+rVV10": {"Cu": -2.43}}}, "free_atom": {"moment_muB": {"r²SCAN+rVV10": 4.0, "PBEsol": 4.0, "RPBE": 3.7}, "note": "Each is that method's lowest state, while the real atom has 2 unpaired electrons (by ASE's table)."}, "notes_on_the_results": {"doubts": ["The search met a structure in which the atom has gone beneath the surface, or displaced or reacted with its atoms, and which is 0.23 eV lower in r²SCAN+rVV10, 0.52 eV lower in PBEsol and 0.50 eV lower in RPBE. So any barriers are those of a metastable adatom. In r²SCAN+rVV10 that structure is the exchange's end.", "The separate search in PBEsol and RPBE gave a lower barrier for exchange with a surface atom. Its saddle isn't quite r²SCAN+rVV10's, so the difference may be a missed path's, and not the functional's."]}, "run_times": ["r²SCAN+rVV10 relaxation of a bulk metal in the DFT code (1 atoms): 8 s on 8 vCPUs (AMD EPYC).", "r²SCAN+rVV10 relaxation of a clean slab (84 atoms): 425 s on 16 vCPUs (AMD EPYC).", "search for sites and paths on the learned potential PET-MAD-S v1.6.0 (85 atoms): 365 s on 8 vCPUs (AMD EPYC).", "r²SCAN+rVV10 single points that steer the search in the DFT code, 5 runs (85 atoms): 310 to 2,173 s each on 16 vCPUs (AMD EPYC, AMD EPYC 9755, Intel Xeon).", "search for sites and paths on the learned potential PET-OMat-S v1.0.0, corrected to the DFT points so far, 12 runs (85 atoms): 101 to 355 s each on 8 vCPUs (AMD EPYC, Intel Xeon).", "r²SCAN+rVV10 points that settle a minimum, and its search for lower states, in the DFT code, 2 runs (85 atoms): 703 to 874 s each on 16 vCPUs (AMD EPYC 9755, Intel Xeon).", "r²SCAN+rVV10 points that settle a saddle, and its search for lower states, in the DFT code, 4 runs (85 atoms): 1,784 to 2,743 s each on 16 vCPUs (AMD EPYC 9755, Intel Xeon).", "r²SCAN+rVV10 single point of a clean slab, with the search for lower states, in the DFT code (84 atoms): 434 s on 16 vCPUs (AMD EPYC).", "r²SCAN+rVV10 states of a free atom in the DFT code (1 atoms): 146 s on 8 vCPUs (AMD EPYC).", "r²SCAN+rVV10 single points for the adatom's vibrations in the DFT code, 3 runs (85 atoms): 740 to 4,883 s each on 16 vCPUs (AMD EPYC, Intel Xeon).", "PBEsol relaxation of a bulk metal in the DFT code (1 atoms): 7 s on 8 vCPUs (AMD EPYC).", "PBEsol relaxation of a clean slab, 2 runs (84 atoms): 30 to 245 s each on 16 vCPUs (AMD EPYC).", "PBEsol single point of a clean slab, with the search for lower states, in the DFT code (84 atoms): 241 s on 16 vCPUs (AMD EPYC).", "PBEsol states of a free atom in the DFT code (1 atoms): 24 s on 8 vCPUs (AMD EPYC).", "PBEsol points that settle a minimum, and its search for lower states, in the DFT code (85 atoms): 1,228 s on 16 vCPUs (Intel Xeon).", "PBEsol points that settle a saddle, and its search for lower states, in the DFT code, 3 runs (85 atoms): 651 to 1,939 s each on 16 vCPUs (AMD EPYC, Intel Xeon).", "RPBE relaxation of a bulk metal in the DFT code (1 atoms): 6 s on 8 vCPUs (AMD EPYC).", "RPBE relaxation of a clean slab, 2 runs (84 atoms): 29 to 254 s each on 16 vCPUs (AMD EPYC).", "RPBE single point of a clean slab, with the search for lower states, in the DFT code (84 atoms): 245 s on 16 vCPUs (AMD EPYC).", "RPBE states of a free atom in the DFT code (1 atoms): 65 s on 8 vCPUs (AMD EPYC).", "RPBE points that settle a minimum, and its search for lower states, in the DFT code (85 atoms): 1,321 s on 16 vCPUs (Intel Xeon).", "RPBE points that settle a saddle, and its search for lower states, in the DFT code, 3 runs (85 atoms): 757 to 1,067 s each on 16 vCPUs (AMD EPYC, Intel Xeon).", "PBEsol points that settle a saddle, and its search for lower states, in the DFT code (85 atoms): 40 s on one H100.", "PBEsol single points that steer the search in the DFT code (85 atoms): 19 s on one H100.", "PBEsol points that settle a minimum, and its search for lower states, in the DFT code (85 atoms): 47 s on one H100.", "RPBE points that settle a saddle, and its search for lower states, in the DFT code (85 atoms): 72 s on one H100.", "RPBE single points that steer the search in the DFT code (85 atoms): 17 s on one H100.", "RPBE points that settle a minimum, and its search for lower states, in the DFT code (85 atoms): 36 s on one H100."]}